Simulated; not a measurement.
{"formula": "Ba2PdAgSb2", "space_group": "P-6m2", "property": "optical response and colour of a metal", "method": {"name": "r²SCAN+rVV10", "program": "dft", "known_error": "In our tests on 21 metals, its reflectance near 633 nm missed the measured one by 4 percentage points in the median, but by 19 to 28 in copper, TiN and AuAl₂, and in an earlier test by 38 in VN."}, "notes": ["The spectrum is that of independent particles, without local fields or spin–orbit coupling. The free electrons' damping isn't calculated, but taken as 0.1 eV. The transitions between bands are smeared by 0.1 eV, and their lifetimes, which would smooth peaks and dips, are left out.", "A reflectance is a flat surface's at normal incidence, and the colour is that of its mirror reflection in daylight. They and ε are means over polarisations. The film is free-standing and has that mean ε, and the sunlight is AM1.5G. The sphere is far smaller than the wavelength, and a value for a range is a mean over photon energy. The dip is the lowest clear local minimum from 390 to 750 nm, and its place is only rough.", "The lowest plasmon is taken as the first energy at which ε₁ rises through zero with an ε₂ under 2, or under 5 if that zero is sharp. The strongest peak of energy loss can lie far higher. Over 8 eV ε₁ often grazes zero, so the plasmon can be many eV wide, and another zero could have counted. Its energy hasn't been tested against measurement."], "values": {"unscreened_plasma_energy_of_free_electrons_eV": 3.1, "least_unscreened_plasma_energy_over_polarisations_eV": 0.22, "polarisation_of_plasmon_and_onset": "across c", "lowest_plasmon_eV": 11.13, "interband_onset_eV": null, "reflectance_percent": {"450 nm": 34, "550 nm": 37, "633 nm": 37, "650 nm": 37}, "permittivity_at_633_nm": {"ε1": 6.6, "ε2": 9.3}, "dip_in_reflectance": {"wavelength_nm": 420, "reflectance_percent": 26}, "interband_ε2": {"0.5 eV": 8.8, "0.75 eV": 17, "1 eV": 10, "1.25 eV": 2.9, "1.5 eV": 5.1, "2 eV": 9.4, "3 eV": 5.9, "5 eV": 6.5}, "colour_CIELAB": {"L*": 68, "a*": -2, "b*": 4, "C*": 5}, "sunlight_absorbed_by_an_opaque_piece_percent": 60, "daylight_through_a_10_nm_film_percent": 42, "width_of_hyperbolic_range_eV": 0.26, "absorption_of_a_small_sphere_in_water_um2_per_um3": {"400 to 700 nm": 18, "700 to 1350 nm": 9.0}, "mean_interband_ε2_from_800_to_2500_nm": 8.8}, "structure": {"cell": {"a": 4.688, "c": 9.608}, "sites": [["Ba", "2g", 0, 0, 0.2434], ["Pd", "1c", "1/3", "2/3", 0], ["Ag", "1f", "2/3", "1/3", 0.5], ["Sb", "1d", "1/3", "2/3", 0.5], ["Sb", "1e", "2/3", "1/3", 0]], "relaxed_in": "r²SCAN+rVV10", "starting_structure": "a calculated one from the Open Quantum Materials Database"}, "ground_state": {"method": "r²SCAN+rVV10", "program": "dft", "energy_above_hull_meV_per_atom": 6, "magnetic_order": "none"}, "notes_on_the_results": {"notes": ["The free electrons' plasma energy is 3.10 eV (3.8 across c and 0.2 along c). The plasmon is given for light polarised across c, where the crystal conducts best. That polarisation's ε₁ first rises through zero at 1.37 eV, but with an ε₂ of 5.2 that is too damped to count as a plasmon. The lowest zero that is sharp, or has little loss, is the plasmon at 11.13 eV.", "Up to 8 eV, the mean ε₂ of the transitions between bands has local peaks of 18 at 0.8 eV, 11 at 2.5 eV and 8.5 at 4.0 eV. For light polarised across c, the ε₂ of the transitions between bands is already over 1 at 0.3 eV, the lowest energy that is looked at, so no onset is given. A clear window, in which it stays under 1 just above the plasmon, is looked for only where the plasmon lies under 5 eV.", "At 633 nm, depending on the polarisation, it reflects 39% across c and 33% along c, a contrast of 6 points.", "Between 0.5 and 5 eV, a small sphere of it in water absorbs with its most prominent peak at 1.26 eV, where its cross-section for each volume is 19 μm² per μm³ and ε is −3.3 + 4.9i for the polarisation that absorbs most. By 5 eV that cross-section has risen further, to 62. The sphere's plasmon needs ε₁ near −3.5 and a small ε₂.", "From 0.3 eV, the lowest energy that is looked at, to 0.56 eV the crystal is hyperbolic: ε₁ is negative for one polarisation and positive for another, and in both larger in size than ε₂. The loss matters least at 0.30 eV, where ε is −119 + 55i across c and 10 + 0.18i along c. Its upper end is set by the negative ε₁, and just beyond it ε is −21 + 21i across c. The next widest such range is from 1.00 to 1.22 eV."]}, "run_times": {"this_property": ["r²SCAN+rVV10 single point with independent-particle optics (6 atoms, 405 k-points, 65 empty bands, k·p interpolation between the k-points): 27 min on 4 vCPUs (AMD EPYC)."]}}